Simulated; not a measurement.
{"formula": "ZnSb", "space_group": "P2_1/c", "property": "effective masses", "method": {"name": "r²SCAN+rVV10 without spin–orbit coupling or phonons, as the bare bands' conductivity masses, averaged over each edge's carriers at 300 K", "program": "The DFT code and BoltzTraP2 26.3.1"}, "notes": ["A carrier's mass is the harmonic mean over directions.", "The distance to the next band is the least at one k-point, among the states within 0.1 eV of the edge.", "Spin–orbit coupling on its heavy atoms can change the masses markedly.", "Coordinates of k are in the reciprocal axes of the conventional cell."], "caution": "Some of these results are doubtful; see the notes after them.", "values": {"electron_mass_mₑ": 0.11, "electron_masses_by_direction_mₑ": {"at 9° from a": 0.079, "along b": 0.097, "at 9° from the normal to the ab plane": 0.18}, "electron_density_of_states_mass_mₑ": 0.32, "effective_density_of_conduction_states_at_300_K_per_cm3": 4.5e+18, "conduction_bottom_at": "near k = (0.04, 0, −0.49)", "distance_to_the_next_conduction_band_eV": 0.15, "hole_mass_mₑ": 0.22, "hole_masses_by_direction_mₑ": {"at 5° from a": 0.088, "along b": 0.78, "at 5° from the normal to the ab plane": 0.85}, "hole_density_of_states_mass_mₑ": 0.98, "effective_density_of_valence_states_at_300_K_per_cm3": 2.4e+19, "valence_top_at": "near k = (0.01, 0.32, 0.04)", "distance_to_the_next_valence_band_eV": 0.02}, "measured": ["Measured on ZnSb (Pbca): electron mass 0.15 m_e (300 K).", "Measured on ZnSb (Pbca): electron mass 0.15 m_e (density-of-states).", "Measured on ZnSb (orthorhombic, Pbca): hole mass 0.53 m_e."], "structure": {"cell": {"a": 4.534, "b": 6.418, "c": 8.224, "beta": 122.83}, "sites": [["Zn", "4e", 0.2023, 0.0937, 0.1668], ["Sb", "4e", 0.1195, 0.6529, 0.1496]], "relaxed_in": "r²SCAN+rVV10", "starting_structure": "a calculated one from the Open Quantum Materials Database"}, "ground_state": {"method": "r²SCAN+rVV10", "program": "dft", "energy_above_hull_meV_per_atom": 6, "magnetic_order": "none"}, "notes_on_the_results": {"notes": ["HSE06 puts the conduction bottom near k = (0.01, 0.34, 0.02), so the electrons' masses may differ from these.", "The gap of these bands, 0.22 eV, is well under HSE06's with spin–orbit coupling, 0.48, so a light band's mass is probably too light.", "The remaining notes are on the crystal's structure and ground state.", "The crystal lies 6 meV per atom above another structure of this formula, a measured one (COD 9008882) in space group Pbca.", "In r²SCAN+rVV10, a gap as narrow as this crystal's is often half the real one, or less."], "on_the_method": {"known_error": "These bands' gap is far from HSE06's, which our tests don't cover, and a light band's mass can then be off by a factor of two or more."}}, "run_times": {"this_property": ["r²SCAN+rVV10 single point with band energies, 5 runs (8 atoms, 112 k-points): from 8 s (bands at 320 k-points) to 10 s (bands at 271 k-points) on 16 vCPUs (AMD EPYC), summing to 45 s.", "r²SCAN+rVV10 single point with band energies (8 atoms, 112 k-points, bands at 1 k-point): 8 s on 4 vCPUs (AMD EPYC).", "BoltzTraP2, band interpolation and Boltzmann transport (8 atoms, 6 bands, 578 irreducible k-points): 6 s on 4 vCPUs (Intel Xeon).", "Together these used 13 vCPU-minutes."]}}